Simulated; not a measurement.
{"formula": "Y2Co14B", "space_group": "P4_2/mnm", "property": "relaxed structure and formation energy", "method": {"name": "r²SCAN", "program": "dft", "known_error": "On magnetic metals in our tests, it missed measured formation enthalpies by 0.08 eV per atom and volumes by 2% on average. Its competing phases and elements may have used any of our builds. Put on one zero, their energies agreed within 0.13 meV per atom in nine of ten, but about one magnetic run in fifty ended in another state."}, "notes": ["A learned potential took the relaxation's first steps, and DFT finished it. No distortion of lower symmetry was looked for, except any that an order of spins or orbitals brings, so the crystal may be unstable against one.", "The hull is built from a list of measured and predicted phases of these elements, in the same method. Most of those were relaxed by a learned potential and then loosely by DFT, which in a few left the potential's cell as it was.", "In our tests the cohesive energies of 22 transition metals missed by 0.4 eV per atom on average, and a compound carries its elements' errors in proportion.", "The states at the Fermi level are averaged over about 0.1 eV.", "A label such as Y1 counts that element's sites, in the structure's order.", "The formation energy is relative to hcp Y (ferromagnetic in r²SCAN, unlike the real metal; the moments lower that metal by about 40 meV per Y atom), ferromagnetic fcc Co (lower in r²SCAN than its usual form) and α-rhombohedral B.", "Our list of phases has no other structure of this formula, so none was compared.", "r²SCAN puts the magnetic metals Cr, Fe and Co too low in energy beside many of their compounds, so one that has been made can seem unstable, most of all where that element is among its competing phases. In our tests, the formation energies of CoSb, Co₂P, Zr₂Co, HfCo₂, FeGe, FeSi and Cr₃Si lay about 0.1 to 0.2 eV per atom above measured ones, but those of Pt's alloys with Cr or Fe (CrPt₃, FePt, FePt₃ and Fe₃Pt) lay about as far below.", "r²SCAN can give a metal moments that are too large, or that the real one lacks, and can choose the wrong order."], "values": {"formation_energy_eV_per_atom": -0.123, "energy_above_hull_meV_per_atom": 13, "cohesive_energy_eV_per_atom": 4.86, "band_gap_eV": 0.0, "states_at_fermi_level_per_eV_per_atom": 0.84, "unenhanced_sommerfeld_coefficient_mJ_per_K2_per_mol_of_atoms": 1.98, "density_g_per_cm3": 7.95, "volume_Å3_per_atom": 12.45, "magnetic_order": "ferromagnetic", "kind_of_order_is_decided_in_this_method": true, "net_moment_μB_per_formula_unit": 21.65, "dimensions_of_bonding": 3, "is_polar": false, "nearest_neighbours_Å": {"Co–B": 2.01, "Co–Co": 2.3, "Y–B": 2.77, "Y–Co": 2.92}, "neighbours": {"Y1": "1 B at 2.77 Å, 16 Co at 2.94 to 3.27 Å and 3 Y (1 at 3.51 and 2 at 3.71 Å)", "Y2": "16 Co at 2.92 to 3.16 Å, 2 B at 3.16 Å and 2 Y at 3.71 Å", "Co1": "8 Co (4 at 2.42 and 4 at 2.45 Å) and 4 Y (2 at 3.03 and 2 at 3.27 Å)", "Co2": "2 B at 2.03 Å (96° apart), 9 Co at 2.40 to 2.71 Å and 2 Y at 3.08 Å", "Co3": "12 Co at 2.53 to 2.69 Å and 2 Y at 2.92 and 2.98 Å", "Co4": "9 Co at 2.30 to 2.66 Å and 3 Y (1 at 3.16 and 2 at 3.19 Å)", "Co5": "10 Co at 2.30 to 2.56 Å and 2 Y at 2.99 and 3.15 Å [icosahedron]", "Co6": "1 B at 2.01 Å, 10 Co at 2.36 to 2.90 Å and 2 Y at 2.93 and 2.94 Å", "B": "6 Co (4 at 2.01 and 2 at 2.03 Å) and 3 Y (1 at 2.77 and 2 at 3.16 Å)"}, "lowest_mixture_of_other_formulas": [{"formula": "YCo11", "space_group": "I4_1/amd", "share_of_atoms": 0.762, "formation_energy_eV_per_atom": -0.06, "structure_is_from": "our own calculations"}, {"formula": "YCo2B2", "space_group": "I4/mmm", "share_of_atoms": 0.147, "formation_energy_eV_per_atom": -0.526, "structure_is_from": "the Materials Project"}, {"formula": "Y3Co8", "space_group": "Im-3m", "share_of_atoms": 0.091, "formation_energy_eV_per_atom": -0.14, "structure_is_by_analogy": true}], "energy_above_that_mixture_meV_per_atom": 13}, "measured": ["Measured: saturation moment per atom 1.08 μB (295 K)."], "structure": {"cell": {"a": 8.533, "c": 11.632}, "sites": [["Y", "4f", 0.1453, 0.1453, 0], ["Y", "4g", 0.2705, 0.7295, 0], ["Co", "4c", 0, 0.5, 0], ["Co", "4e", 0, 0, 0.3836], ["Co", "8j", 0.1842, 0.1842, 0.2532], ["Co", "8j", 0.4009, 0.4009, 0.295], ["Co", "16k", 0.0334, 0.6424, 0.1783], ["Co", "16k", 0.0655, 0.7224, 0.3754], ["B", "4f", 0.3746, 0.3746, 0]], "relaxed_in": "r²SCAN", "before_relaxation": {"source": "a calculated one from the Materials Project", "space_group": "P4_2/mnm", "cell": {"a": 8.581, "c": 11.664}, "sites": [["Y", "4f", 0.1448, 0.1448, 0], ["Y", "4g", 0.2751, 0.7249, 0], ["Co", "4c", 0, 0.5, 0], ["Co", "4e", 0, 0, 0.3837], ["Co", "8j", 0.182, 0.182, 0.2539], ["Co", "8j", 0.4017, 0.4017, 0.2976], ["Co", "16k", 0.037, 0.6408, 0.1775], ["Co", "16k", 0.0689, 0.7239, 0.374], ["B", "4f", 0.3768, 0.3768, 0]]}}, "notes_on_the_results": {"notes": ["The relaxed crystal is itself among the listed phases, one from the Materials Project, and the Materials Project or the COD lists a sample in its space group."]}, "run_times": {"relaxation_and_ground_state": ["The learned potential PET-OMat, first guess at the structure, which DFT may not use (68 atoms): 10 s on 4 vCPUs (Intel Xeon).", "r²SCAN single point, 18 runs: from 24 s (68 atoms, 18 k-points, spin-polarised) to 69 min (136 atoms, 32 k-points, spin-polarised, light settings) on 16 vCPUs, summing to 1.9 h.", "r²SCAN relaxation, 3 runs (68 atoms, 54 k-points, spin-polarised): from 70 s (2 steps) to 3.0 min (6 steps) on 16 vCPUs (AMD EPYC), summing to 6.0 min.", "r²SCAN single point, with its SCF unconverged (68 atoms, 64 k-points, spin-polarised, light settings): 20 min on 16 vCPUs (AMD EPYC).", "r²SCAN single point (68 atoms, 64 k-points, spin-polarised, light settings): 61 min on 32 vCPUs (Intel Xeon).", "r²SCAN single point with band energies (68 atoms, 96 k-points, bands at 39 k-points, spin-polarised): 2.3 min on 16 vCPUs (AMD EPYC).", "Together these used 71 vCPU-hours."]}}